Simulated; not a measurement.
{"formula": "Na3Co(CO3)2Cl", "space_group": "Fd-3", "property": "electronic permittivity and Born charges", "method": {"name": "HSE06 perturbation theory, with the ions held, on the structure from r²SCAN+U (U = 2.3 eV on Co), in its magnetic order", "program": "dft", "known_error": "In our tests of HSE06 on 15 magnetic insulators, beside four in which it gave no value or didn't finish, the electronic permittivity was typically 6% from the measured one, and no crystal's mean error was much over 10%, except in two compounds of Eu, whose values were 20 and 51% too high."}, "notes": ["The indices and the reflectance, at normal incidence, hold well below the gap and above the vibrations, and the polarisability is by Clausius and Mossotti's relation.", "Tensors have x along a and y in the plane of a and b, and a Born tensor is that of the atom at its site's listed position, with a row for each direction of the field.", "The structure's stability wasn't tested in HSE06.", "The remaining notes are on the crystal's structure and ground state.", "In our tests on oxides, the gap in r²SCAN with a U missed measured ones by 0.5 eV on average, and was about as often too wide as too narrow.", "r²SCAN+U can choose the wrong magnetic order, or give one to a crystal that really has none."], "caution": "The crystal's structure or ground state is in some doubt; see the notes after the results.", "structure": {"origin_choice": 2, "cell": {"a": 13.982}, "sites": [["Na", "48f", 0.4011, 0.125, 0.125], ["Co", "16c", 0, 0, 0], ["C", "32e", 0.2177, 0.2177, 0.2177], ["O", "96g", 0.0172, 0.1025, 0.2753], ["Cl", "16d", 0.5, 0.5, 0.5]], "relaxed_in": "r²SCAN+U (U = 2.3 eV on Co)", "starting_structure": "a measured one from the Crystallography Open Database"}, "values": {"electronic_permittivity": 2.45, "refractive_index": 1.56, "principal_refractive_indices": [1.565, 1.565, 1.565], "birefringence": 0.0, "reflectance_below_the_gap": 0.048, "electronic_polarisability_Å3_per_formula_unit": 13.3, "electronic_permittivity_tensor": [[2.45, 0, 0], [0, 2.45, 0], [0, 0, 2.45]], "born_charges_e": [{"site": "Na", "mean": 1.11, "tensor": [[1.09, 0, 0], [0, 1.13, -0.05], [0, 0.03, 1.12]]}, {"site": "Co", "mean": 2.31, "tensor": [[2.31, 0.23, 0.34], [0.34, 2.31, 0.23], [0.23, 0.34, 2.31]]}, {"site": "C", "mean": 2.3, "tensor": [[2.3, -1.22, -0.82], [-0.82, 2.3, -1.22], [-1.22, -0.82, 2.3]]}, {"site": "O", "mean": -1.53, "tensor": [[-0.98, 0.46, 0.16], [0.31, -2.12, -0.8], [0.07, -0.72, -1.5]]}, {"site": "Cl", "mean": -1.04, "tensor": [[-1.04, 0.03, 0.05], [0.05, -1.04, 0.03], [0.03, 0.05, -1.04]]}]}, "ground_state": {"method": "r²SCAN+U", "program": "dft", "energy_above_hull_meV_per_atom": 0, "magnetic_order": "ferromagnetic", "kind_of_order_is_decided_in_this_method": false}, "notes_on_the_results": {"notes": ["The remaining notes are on the crystal's structure and ground state.", "The magnetic order is undecided, since the lowest states are too close to rank with confidence."]}, "run_times": {"this_property": ["HSE06 single point (52 atoms, 2×2×2 k-mesh, spin-polarised): 6.6 min on 16 vCPUs (AMD EPYC).", "HSE06 DFPT permittivity and Born charges with their ground state (52 atoms, 2×2×2 k-mesh, further k-points of its own for the field's response, spin-polarised): 5.5 min on 32 vCPUs (AMD EPYC).", "Together these used 4.7 vCPU-hours."]}}